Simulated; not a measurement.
{"formula": "BaTe2O6", "space_group": "Cmcm", "property": "point defect", "of": {"defect": "Ba vacancy"}, "method": {"name": "HSE06 supercell at one k-point, with the atoms held where r²SCAN left them after a search in PBEsol, and corrected for its size", "program": "VASP 6.6.1, with our DFT code for the band gap and the permittivities, and pydefect 0.10.1 for the correction", "known_error": "This sort of defect wasn't checked systematically, but donors' levels deeper than 0.1 eV were 0.3 eV from measured ones on average, and anion vacancies' 0.5 eV."}, "notes": ["Charges from +2 to −2 were calculated, in a supercell of 72 atoms whose images lie 10.2 Å apart. There, at one mean-value k-point, away from Γ, VASP relaxed 15 defect structures with PBEsol, and then, with r²SCAN, the best at each charge that the defect held. A relaxation stops, often at its first step in the second functional, once it is predicted to gain under 4 meV more in the first or 8 meV in the second, and that gain is counted. One that runs out of steps may have up to 50 meV left. The size correction (after Kumagai and Oba) uses a static permittivity of 10 to 38 by axis.", "The remaining notes are on the crystal's structure and ground state.", "The gap in r²SCAN is typically 20 to 30% too narrow, by our tests."], "caution": "Some of these results are doubtful; see the notes after them.", "values": {"host_band_gap_eV": 3.33, "stable_charges": [2, 0, -2], "further_charges_may_be_stable": true, "transition_levels": [{"charges": "+2/0", "above_valence_band_eV": 0.67, "below_conduction_band_eV": 2.66}, {"charges": "0/-2", "above_valence_band_eV": 0.98, "below_conduction_band_eV": 2.35}]}, "structure": {"cell": {"a": 5.598, "b": 12.87, "c": 7.363}, "sites": [["Ba", "4c", 0, 0.2796, 0.25], ["Te", "4a", 0, 0, 0], ["Te", "4c", 0, 0.5852, 0.25], ["O", "4c", 0, 0.7272, 0.25], ["O", "4c", 0, 0.953, 0.25], ["O", "16h", 0.2362, 0.1051, 0.0449]], "relaxed_in": "r²SCAN", "starting_structure": "a calculated one from the Materials Project"}, "ground_state": {"method": "r²SCAN", "program": "our DFT code", "energy_above_hull_meV_per_atom": 0, "magnetic_order": "none"}, "notes_on_the_results": {"notes": ["VASP then ran HSE06 on five of the defect's structures and on the perfect cell, with the atoms held. Those are the states that were stable in r²SCAN or might become so, and the hybrid hasn't tested any other charge. The valence-band top is the perfect cell's highest level, moved by r²SCAN's step from its k-point to the true top, and the gap of 3.3 eV is HSE06's by our DFT code. These values leave out spin–orbit coupling, which hardly changes the ground state's gap.", "As the Fermi level rises through the gap, the defect's charge goes from +2 to 0, then −2. (+2/0) lies 0.67 eV above the valence-band top and 2.66 eV below the conduction-band bottom. It takes more than one electron at once, but there the charge +1 lies 0.06 eV higher, so near that a negative U isn't shown. (0/−2) lies 0.98 eV above the valence-band top and 2.35 eV below the conduction-band bottom. It takes more than one electron at once, but there the charge −1 lies 0.05 eV higher, so near that a negative U isn't shown.", "Counting from the valence-band top, the study from r²SCAN's energies, in the same gap, has (+2/+1) at 0.67 eV; (+1/0) at 0.69 eV; (0/−1) at 0.96 eV; (−1/−2) at 1.03 eV.", "At a charge of 0, its 10 nearest O (at first 2.88 to 3.02 Å away) move by up to 0.2 Å outwards and 0.1 Å inwards. At a charge of −2, its 10 nearest O (at first 2.88 to 3.02 Å away) move about 0.1 Å outwards. At a charge of +2, its 10 nearest O (at first 2.88 to 3.02 Å away) move about 0.1 Å outwards.", "The study in r²SCAN has these doubts, which the hybrid hasn't tested. Two or more of the vacancy's holes can bond the anions around it in many ways, and the search began from few of those. In our tests on cations' vacancies a wider one lowered some states by over 1 eV, and changed the stable charges of 25 of 38, mostly by adding a positive one low in the gap. So at the charges that hold that many holes the energy may be too high, and a stable charge or a level may be missing or wrong.", "In the study in r²SCAN, the last hole at a charge of +2 is bound hardly more deeply, if at all, than one that traps itself in the perfect crystal, which gains 0.72 eV with its self-interaction avoided. So it may belong or pass to the host, and that charge may not be stable. HSE06 often makes so wide a gap too narrow, by a few tenths of an eV or, in the widest, by over 2 eV, so levels may lie further from one edge or both than is given, and one just inside the true gap may be missed."]}, "run_times": {"this_property": ["Our DFT code, r²SCAN single point (18 atoms, 45 k-points): 13 s on 4 vCPUs (AMD EPYC).", "Our DFT code, HSE06 single point with band energies (18 atoms, 45 k-points, bands at 2 k-points): 80 s on 16 vCPUs (AMD EPYC).", "Our DFT code, r²SCAN single point with band energies (18 atoms, 96 k-points, bands at 4 k-points): 17 s on 4 vCPUs (AMD EPYC).", "Our DFT code, r²SCAN DFPT Γ-point phonons, permittivity and Born charges with their ground state (18 atoms, 72 k-points, further k-points of its own for the field's response): 59 s on 16 vCPUs (AMD EPYC).", "pydefect, finite-size charge corrections, 20 runs: 2 to 3 s each on 4 vCPUs, summing to 47 s.", "Its runs, timed or not, include those on the perfect crystal, and the semilocal search for the defect's structures."]}}